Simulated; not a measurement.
{"formula": "Zn2SiO4", "space_group": "I-42d", "property": "point defect", "of": {"defect": "Al on Si's site"}, "method": {"name": "HSE06 supercell at one k-point, with the atoms held where r²SCAN left them after a search in PBEsol, and corrected for its size", "program": "VASP 6.6.1, with our DFT code for the band gap and the permittivities, and pydefect 0.10.1 for the correction", "known_error": "Only two deep acceptors' levels were checked, which were 0.06 and 0.13 eV deeper than measured; it binds localised holes less deeply than our study in r²SCAN, by up to 2 eV in the widest gaps."}, "notes": ["Charges from +1 to −1 were calculated, in a supercell of 56 atoms whose images lie 9.5 Å apart. There, at one mean-value k-point, away from Γ, VASP relaxed eight defect structures with PBEsol, and then, with r²SCAN, the best at each charge that the defect held. A relaxation stops, often at its first step in the second functional, once it is predicted to gain under 4 meV more in the first or 8 meV in the second, and that gain is counted. One that runs out of steps may have up to 50 meV left. The size correction (after Kumagai and Oba) uses a static permittivity of 8.8 to 9.0 by axis.", "Only the nearest neighbours are listed, so longer bonds may be left out.", "The remaining notes are on the crystal's structure and ground state.", "The measured crystal that matches it was made under high pressure, and may be only metastable at normal pressure.", "A real form can lie above another if it is made at high pressure or temperature. DFT can also misrank two forms, as r²SCAN puts rutile above anatase, and hcp Co above bcc.", "The gap in r²SCAN is typically 20 to 30% too narrow, by our tests."], "caution": "Some of these results are doubtful; see the notes after them.", "structure": {"cell": {"a": 7.013, "c": 6.441}, "sites": [["Zn", "8d", 0.3438, 0.25, 0.125], ["Si", "4a", 0, 0, 0], ["O", "16e", 0.0151, 0.693, 0.3921]], "relaxed_in": "r²SCAN", "starting_structure": "a measured one from the Crystallography Open Database"}, "values": {"host_band_gap_eV": 4.74, "stable_charges": [0, -1], "further_charges_may_be_stable": true, "transition_levels": [{"charges": "0/-1", "above_valence_band_eV": 1.05, "below_conduction_band_eV": 3.68}]}, "ground_state": {"method": "r²SCAN", "program": "our DFT code", "energy_above_hull_meV_per_atom": 16, "magnetic_order": "none"}, "notes_on_the_results": {"notes": ["VASP then ran HSE06 on three of the defect's structures and on the perfect cell, with the atoms held. Those are the states that were stable in r²SCAN or might become so, and the hybrid hasn't tested any other charge. The valence-band top is the perfect cell's highest level, moved by r²SCAN's step from its k-point to the true top, and the gap of 4.7 eV is HSE06's by our DFT code.", "As the Fermi level rises through the gap, the defect's charge goes from 0 to −1. (0/−1) lies 1.05 eV above the valence-band top and 3.68 eV below the conduction-band bottom. No positive state was found to be stable in the gap (but no starting structure put a second hole into the first one's distortion).", "Counting from the valence-band top, the study from r²SCAN's energies, in the same gap, has (0/−1) at 1.64 eV. That study's energy at a charge of 0 isn't plain r²SCAN's, whose self-interaction tends to spread a carrier. The trapped hole's energy is taken from its orbital, as calculated in the same structure without that carrier.", "At a charge of −1, it has 4 O at 1.74 Å, where Si had 4 O at 1.64 Å. At a charge of 0, with one unpaired electron and 74% of the atoms' spin on one O, it has 4 O at 1.72 to 1.85 Å, where Si had 4 O at 1.64 Å.", "With self-interaction taken out, the study in r²SCAN traps a hole 1.64 eV from the valence-band top, at a charge of 0. Methods can differ by half an eV or more on such a carrier, even on one structure.", "HSE06 often makes so wide a gap too narrow, by a few tenths of an eV or, in the widest, by over 2 eV, so levels may lie further from one edge or both than is given, and one just inside the true gap may be missed.", "The remaining notes are on the crystal's structure and ground state.", "The crystal lies 16 meV per atom above another structure of this formula, a measured one (COD 9007627) in space group R-3."]}, "run_times": {"this_property": ["Our DFT code, r²SCAN single point (14 atoms, 4×4×4 k-mesh): 8 s on 4 vCPUs (AMD EPYC).", "Our DFT code, HSE06 single point with band energies (14 atoms, 32 k-points, bands at 1 k-point): 18 s on 16 vCPUs (AMD EPYC).", "Our DFT code, r²SCAN single point with band energies (14 atoms, 5×5×5 k-mesh, bands at 4 k-points): 11 s on 4 vCPUs (AMD EPYC).", "Our DFT code, r²SCAN DFPT Γ-point phonons, permittivity and Born charges with their ground state (14 atoms, 4×4×4 k-mesh, further k-points of its own for the field's response): 22 s on 16 vCPUs (AMD EPYC).", "pydefect, finite-size charge corrections, 13 runs: 2 to 4 s each on 4 vCPUs, summing to 33 s.", "Its runs, timed or not, include those on the perfect crystal, and the semilocal search for the defect's structures."]}}